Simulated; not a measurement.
{"formula": "GaSnSe2", "space_group": "I4/mcm", "property": "Mössbauer parameters", "of": {"nucleus": "119Sn"}, "method": {"name": "r²SCAN+rVV10", "program": "dft", "known_error": "In our tests its isomer shifts missed 27 measured ones by 0.12 mm/s on average, and its splittings were typically a quarter off, and too large for tin(II)."}, "notes": ["The parameters are for atoms at rest. Velocities are for the γ ray of 23.87 keV. The splitting has the sign of eQVzz, for the excited level's tabulated quadrupole moment Q of −132 mb (Stone, IAEA, INDC(NDS)-0833, 2021).", "The isomer shift is against CaSnO₃ or SnO₂, from the density at the nucleus by a straight line that is fitted to the measured shifts of 27 sites. How well it ranks similar crystals hasn't been tested.", "Spin–orbit coupling is left out, which can move the gradients at and beside Sn. In our tests it moved some heavy elements' by next to nothing, and Bi's in Bi₂Se₃ by over half."], "structure": {"cell": {"a": 8.082, "c": 6.386}, "sites": [["Ga", "4b", 0, 0.5, 0.25], ["Sn", "4c", 0, 0, 0], ["Se", "8h", 0.162, 0.662, 0]], "relaxed_in": "r²SCAN+rVV10", "starting_structure": "a calculated one from the Alexandria database"}, "values": {"sites": {"Sn": {"isomer_shift_mm_per_s": 3.43, "quadrupole_splitting_mm_per_s": 2.81, "Vzz_1e21_V_per_m2": -33.9, "asymmetry": 0, "Vzz_axis": "along c (towards a neighbouring Sn)"}}}, "ground_state": {"method": "r²SCAN+rVV10", "program": "dft", "energy_above_hull_meV_per_atom": 91, "magnetic_order": "none"}, "notes_on_the_results": {"notes": ["By Löwdin's projections, Sn's valence shell holds 1.81 s and 2.00 p electrons, of which the p orbital along the axis of Vzz holds 0.94 electrons, and the two across it 0.53 each on average. These counts move charge from anions to cations, so they compare only between sites with like neighbours, and to about 0.03 electron. In our tests such counts followed large changes of a gradient, but not always those of about 10%. In a few test crystals an s electron was worth about +3.6 mm/s of shift, and a p electron −0.4."]}, "run_times": {"this_property": ["r²SCAN+rVV10 single point with electric field gradients, 2 runs (8 atoms): 9 s (10×10×10 k-mesh) and 14 s (13×13×13 k-mesh) on 16 vCPUs (AMD EPYC).", "r²SCAN+rVV10 single point (8 atoms, 8×8×8 k-mesh): 23 s on 4 vCPUs (AMD EPYC).", "Together these used 7.7 vCPU-minutes."]}}